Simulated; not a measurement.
{"series": "A molecule breaks one of a surface atom's bonds (the etchant: HF; the proton's relay: none; the surface: Ge(110), with one H on each top Ge atom; the site: 1; the atom's end groups: (OH)₂; the atom's bonds to the solid: 2; the earlier steps: 1 × H₂O; the kind of bond: one to the solid)", "what_changes": "the bond", "about": "These values are gathered from the members' own records, and the series may have further members that aren't given here. A pair of members is compared in the methods that have both. The methods disagree on it if two put it in opposite orders, each by more than any stated margin, and it's otherwise too close to tell if one is within that margin. Signs are counted likewise. A percentage is null where the mean size is within the margin. Agreement between methods doesn't show that they're right.", "quantities": [{"quantity": "the adsorption energy, in eV", "methods_and_checks": ["Plane-wave PAW DFT on slabs in VASP 6.6.1, with no zero-point terms. A learned potential proposed the structures, r²SCAN+rVV10 converged them, and any other method is a single point on those. Where 17 saddles from the same search were set against experiments, mostly for small molecules on silicon and metals, r²SCAN+rVV10's energy from the gas was off by 0.38 eV on average (70% of their mean size), and too low in 16. Against seven measured activation energies of eliminations from silanes, halodisilanes and germanes in the gas, r²SCAN+rVV10 with zero-point terms was off by 0.18 eV on average (8%), and missed our mark on the changes between like reactions (0.28 eV off, or about 100% of their mean size). On those molecules ωB97M-V (7%) and CCSD(T) (5%) met our marks. The highest step of one atom's removal didn't predict the measured activation energies of eight whole etches of Si and SiO₂, and missed our mark. Three of those, all by halogens or their atoms, had a stage for which no path to a stable product was found, and the other five were off by 0.8 eV on average (about 80%). These checks, and any counts of repeated searches, are from calculations in our DFT code, another code. The quickest 26 of 28 steps that were searched afresh in both codes had the same sort of outcome, though in one a search found only a part of the path. Their r²SCAN+rVV10 barriers and other energies differed by a mean 0.018 eV (under 2%), and by at most 0.05 eV but for two reaction energies (0.13 and 0.28 eV), whose searches probably found different products. The other 2 weren't compared. RPBE has no dispersion term, so can put a state that dispersion binds, as it does a large adsorbed molecule, far too high. The methods' agreement is therefore also counted without it. A value “on a cluster” is a hybrid's on the slab, corrected to the named method on a cluster that is cut from it, and so isn't independent of that hybrid's."], "members": [{"member": "to *Ge (a back bond)", "note": "Its own record lists a doubt. Earlier steps pressed their atoms into a tight place, and the value includes the relief of any strain there.", "r²SCAN+rVV10": -0.63, "HSE06-D3(BJ)": -0.58, "rev-vdW-DF2": -0.58, "RPBE": -0.32, "ωB97M-V on a cluster": -0.55}, {"member": "to *GeH (a chain bond)", "note": "Its own record lists a doubt. Earlier steps pressed their atoms into a tight place, and the value includes the relief of any strain there.", "r²SCAN+rVV10": -0.63, "HSE06-D3(BJ)": -0.58, "rev-vdW-DF2": -0.58, "RPBE": -0.3, "ωB97M-V on a cluster": -0.56}], "agreement": {"margin": 0.03, "all methods but RPBE and ωB97M-V on a cluster": {"on_each_member's_sign": {"agree": 2, "disagree": 0}, "on_each_pair's_order": {"agree": 0, "disagree": 0, "too_close_to_tell": 1}}, "all methods": {"on_each_member's_sign": {"agree": 2, "disagree": 0}, "on_each_pair's_order": {"agree": 0, "disagree": 0, "too_close_to_tell": 1}}, "HSE06-D3(BJ) against r²SCAN+rVV10": {"on_each_member's_sign": {"agree": 2, "disagree": 0}, "on_each_pair's_order": {"agree": 0, "disagree": 0, "too_close_to_tell": 1}, "mean_difference": 0.05, "mean_absolute_difference_as_percent_of_the_mean_size": 7.9, "mean_absolute_difference_in_changes_between_members_as_percent_of_their_mean_size": null}, "rev-vdW-DF2 against r²SCAN+rVV10": {"on_each_member's_sign": {"agree": 2, "disagree": 0}, "on_each_pair's_order": {"agree": 0, "disagree": 0, "too_close_to_tell": 1}, "mean_difference": 0.05, "mean_absolute_difference_as_percent_of_the_mean_size": 7.9, "mean_absolute_difference_in_changes_between_members_as_percent_of_their_mean_size": null}, "RPBE against r²SCAN+rVV10": {"on_each_member's_sign": {"agree": 2, "disagree": 0}, "on_each_pair's_order": {"agree": 0, "disagree": 0, "too_close_to_tell": 1}, "mean_difference": 0.32, "mean_absolute_difference_as_percent_of_the_mean_size": 50.8, "mean_absolute_difference_in_changes_between_members_as_percent_of_their_mean_size": null}, "ωB97M-V on a cluster against r²SCAN+rVV10": {"on_each_member's_sign": {"agree": 2, "disagree": 0}, "on_each_pair's_order": {"agree": 0, "disagree": 0, "too_close_to_tell": 1}, "mean_difference": 0.075, "mean_absolute_difference_as_percent_of_the_mean_size": 11.9, "mean_absolute_difference_in_changes_between_members_as_percent_of_their_mean_size": null}}}, {"quantity": "the reaction energy, in eV", "methods_and_checks": ["Plane-wave PAW DFT on slabs in VASP 6.6.1, with no zero-point terms. A learned potential proposed the structures, r²SCAN+rVV10 converged them, and any other method is a single point on those. Where 17 saddles from the same search were set against experiments, mostly for small molecules on silicon and metals, r²SCAN+rVV10's energy from the gas was off by 0.38 eV on average (70% of their mean size), and too low in 16. Against seven measured activation energies of eliminations from silanes, halodisilanes and germanes in the gas, r²SCAN+rVV10 with zero-point terms was off by 0.18 eV on average (8%), and missed our mark on the changes between like reactions (0.28 eV off, or about 100% of their mean size). On those molecules ωB97M-V (7%) and CCSD(T) (5%) met our marks. The highest step of one atom's removal didn't predict the measured activation energies of eight whole etches of Si and SiO₂, and missed our mark. Three of those, all by halogens or their atoms, had a stage for which no path to a stable product was found, and the other five were off by 0.8 eV on average (about 80%). These checks, and any counts of repeated searches, are from calculations in our DFT code, another code. The quickest 26 of 28 steps that were searched afresh in both codes had the same sort of outcome, though in one a search found only a part of the path. Their r²SCAN+rVV10 barriers and other energies differed by a mean 0.018 eV (under 2%), and by at most 0.05 eV but for two reaction energies (0.13 and 0.28 eV), whose searches probably found different products. The other 2 weren't compared. RPBE has no dispersion term, so can put a state that dispersion binds, as it does a large adsorbed molecule, far too high. The methods' agreement is therefore also counted without it. A value “on a cluster” is a hybrid's on the slab, corrected to the named method on a cluster that is cut from it, and so isn't independent of that hybrid's."], "members": [{"member": "to *Ge (a back bond)", "note": "Its own record lists a doubt. Earlier steps pressed their atoms into a tight place, and the value includes the relief of any strain there.", "r²SCAN+rVV10": -0.76, "HSE06-D3(BJ)": -0.6, "rev-vdW-DF2": -0.7, "RPBE": -0.86, "ωB97M-V on a cluster": -0.81}, {"member": "to *GeH (a chain bond)", "note": "Its own record lists a doubt. Earlier steps pressed their atoms into a tight place, and the value includes the relief of any strain there. It's to the lowest product found. The path's own is +0.20 eV in r²SCAN+rVV10.", "r²SCAN+rVV10": -0.11, "HSE06-D3(BJ)": 0.09, "rev-vdW-DF2": 0.02, "RPBE": 0.52}], "agreement": {"margin": 0.03, "all methods but RPBE and ωB97M-V on a cluster": {"on_each_member's_sign": {"agree": 1, "disagree": 1}, "on_each_pair's_order": {"agree": 1, "disagree": 0}}, "all methods": {"on_each_member's_sign": {"agree": 1, "disagree": 1}, "on_each_pair's_order": {"agree": 1, "disagree": 0}}, "HSE06-D3(BJ) against r²SCAN+rVV10": {"on_each_member's_sign": {"agree": 1, "disagree": 1}, "on_each_pair's_order": {"agree": 1, "disagree": 0}, "mean_difference": 0.18, "mean_absolute_difference_as_percent_of_the_mean_size": 41.4, "mean_absolute_difference_in_changes_between_members_as_percent_of_their_mean_size": 6.2}, "rev-vdW-DF2 against r²SCAN+rVV10": {"on_each_member's_sign": {"agree": 1, "disagree": 0, "too_close_to_tell": 1}, "on_each_pair's_order": {"agree": 1, "disagree": 0}, "mean_difference": 0.095, "mean_absolute_difference_as_percent_of_the_mean_size": 21.8, "mean_absolute_difference_in_changes_between_members_as_percent_of_their_mean_size": 10.8}, "RPBE against r²SCAN+rVV10": {"on_each_member's_sign": {"agree": 1, "disagree": 1}, "on_each_pair's_order": {"agree": 1, "disagree": 0}, "mean_difference": 0.265, "mean_absolute_difference_as_percent_of_the_mean_size": 83.9, "mean_absolute_difference_in_changes_between_members_as_percent_of_their_mean_size": 112.3}}}]}